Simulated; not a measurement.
{"formula": "CsBaSiO3(OH)", "space_group": "P2_1", "property": "refractive index and optical absorption", "method": {"name": "r²SCAN by independent particles, moved to HSE06's gap, without excitons, local fields, phonons or spin–orbit coupling", "program": "dft", "known_error": "In our tests on 54 crystals with direct gaps over 1.2 eV, it missed the refractive index measured below the gap by 3% on average, while Abbe numbers were about a quarter too high, and absorption near the edge was often only half the measured."}, "notes": ["The remaining notes are on the crystal's structure and ground state.", "The gap in r²SCAN is typically 20 to 30% too narrow, by our tests."], "structure": {"cell": {"a": 5.817, "b": 8.637, "c": 6.394, "beta": 116.59}, "sites": [["Cs", "2a", 0.1465, 0, 0.3804], ["Ba", "2a", 0.4846, 0.2539, 0.915], ["H", "2a", 0.0011, 0.6608, 0.0955], ["Si", "2a", 0.1695, 0.4238, 0.2413], ["O", "2a", 0.0204, 0.0823, 0.7979], ["O", "2a", 0.0212, 0.7891, 0.9248], ["O", "2a", 0.2966, 0.3778, 0.5155], ["O", "2a", 0.3788, 0.4717, 0.1488]], "relaxed_in": "r²SCAN", "starting_structure": "a calculated one from the Alexandria database"}, "values": {"refractive_index_at_long_wavelengths": 1.64, "electronic_permittivity": 2.7, "refractive_index_at_589_nm": 1.66, "refractive_index_at_589_nm_by_polarisation": {"along a": 1.65, "along b": 1.65, "perpendicular to the ab plane": 1.67}, "birefringence_at_long_wavelengths": 0.017, "birefringence_at_589_nm": 0.018, "abbe_number": 55, "onset_of_direct_absorption_at_1_per_μm_eV": 6.16, "onset_above_band_gap_eV": 0.82, "onset_of_direct_absorption_at_10_per_μm_eV": 6.9, "direct_absorption_at_589_nm_per_μm": 0, "efficiency_of_an_ideal_solar_cell_0.5_μm_thick_by_direct_absorption_percent": 0.0}, "ground_state": {"method": "r²SCAN", "program": "dft", "energy_above_hull_meV_per_atom": 50, "magnetic_order": "none"}, "notes_on_the_results": {"notes": ["Every transition is moved up by 1.00 eV, which makes the least direct gap 5.34 eV, as in HSE06. That is also its band gap.", "The transition across r²SCAN's least direct gap, at Γ, is forbidden or nearly so: its Kane energy 2|p|²/m is under 0.01 eV. The first transition at that point whose mean Kane energy is 1 eV or more lies 1.03 eV higher.", "Direct absorption that is under 1 per μm, but can still matter in a thick piece, begins at the least direct gap of 5.34 eV.", "Some polarisation reaches 1 per μm at 6.02 eV, and at 6.24 eV all of them do, a spread of 0.22 eV. The first polarisation lies at 54° from a and the last along a, 56° apart.", "Up to 12 eV, the mean ε₂, smoothed by 0.1 eV, has peaks of 1.8 at 7.8 eV and 2.5 at 10.1 eV.", "The onsets share the error of HSE06's gap. In our tests on crystals other than halides to which it gave 4 to 6 eV, HSE06 missed 14 measured band gaps by 0.4 eV on average, nearly always too narrow, and 28 edges of absorption by as much, either way."]}, "run_times": {"this_property": ["HSE06 single point with band energies (16 atoms, 24 k-points, bands at 4 k-points): 19 s on 16 vCPUs (Intel Xeon).", "r²SCAN single point with independent-particle optics (16 atoms, 60 k-points, 30-point k-mesh for the optics, 116 bands, k·p interpolation between the k-points): 73 s on 4 vCPUs (Intel Xeon).", "r²SCAN single point with independent-particle optics (16 atoms, 60 k-points, 1 k-point for the optics, 42 empty bands): 42 s on 4 vCPUs (Intel Xeon).", "Together these used 13 vCPU-minutes."]}}